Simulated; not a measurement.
{"formula": "CsNiPuS3", "space_group": "Cmcm", "property": "Bader charges", "method": {"name": "r²SCAN+rVV10, with Bader's analysis of the density", "program": "our DFT code", "known_error": "In our tests on over 100 crystals, our DFT code's and VASP's mean charges of an element differed by 0.01 e in the median, and by about 0.3 e at most, in perchlorates, where our DFT code's match a calculation with all the electrons."}, "notes": ["A Bader charge is not an oxidation state: in a salt it's usually smaller, and in an alloy it also counts how the atoms share the space.", "Our own script averages the atoms' charges, and gives any maximum of the density on a bond between two like atoms of a non-metal or metalloid to those atoms.", "The values leave out spin–orbit coupling.", "The remaining notes are on the crystal's structure and ground state.", "A partly filled 5f shell has several states in r²SCAN, and a calculation can end in one that is up to 0.1 eV per atom above the lowest, with another gap and another ranking of the magnetic orders.", "r²SCAN puts the filled 5f levels of plutonium too high and the empty ones too low, so the real gap may be much wider than r²SCAN's.", "r²SCAN+rVV10 can choose the wrong magnetic order, or give one to a crystal that really has none."], "caution": "The crystal's structure or ground state is in some doubt; see the notes after the results.", "structure": {"cell": {"a": 3.964, "b": 14.974, "c": 10.331}, "sites": [["Cs", "4c", 0, 0.2631, 0.25], ["Ni", "4c", 0, 0.5367, 0.25], ["Pu", "4a", 0, 0, 0], ["S", "4c", 0, 0.956, 0.25], ["S", "8f", 0, 0.3848, 0.563]], "relaxed_in": "r²SCAN+rVV10", "starting_structure": "a calculated one from the Open Quantum Materials Database"}, "values": {"mean_charges_e": {"Cs": 0.81, "Ni": 0.54, "Pu": 1.85, "S": -1.07}, "mean_basin_volumes_Å3": {"Cs": 35.7, "Ni": 13.0, "Pu": 18.7, "S": 28.7}}, "ground_state": {"method": "r²SCAN+rVV10", "program": "our DFT code", "energy_above_hull_meV_per_atom": 0, "magnetic_order": "ferrimagnetic", "kind_of_order_is_decided_in_this_method": false}, "notes_on_the_results": {"notes": ["The remaining notes are on the crystal's structure and ground state.", "The ground state's moments on plutonium are the spins alone, without the orbital moments that spin–orbit coupling brings. The real moments on plutonium, and their order, may be quite different, or they may vanish.", "The magnetic order is undecided, since the lowest states are too close to rank with confidence."]}, "run_times": {"this_property": ["Our DFT code, r²SCAN+rVV10 single point with Bader charges (12 atoms, 320 k-points, spin-polarised): 1.9 min on 16 vCPUs (Intel Xeon)."]}}